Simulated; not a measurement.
{"formula": "ZrTaTe4", "space_group": "C2/m", "property": "orbital make-up of the electronic states", "method": {"name": "r²SCAN+rVV10, with Löwdin's projections of the states", "program": "our DFT code", "known_error": "In our tests on 61 crystals, our DFT code and VASP agreed within 0.05 eV on a centre and 1 point on a share nine times in ten, but another choice of orbitals often changes a share by 10 to 60% of itself, and typically moves a centre by 0.1 eV, or by 0.3 for an early metal's d and 0.7 for a metal's p."}, "notes": ["Our DFT code projects the states on free atoms' orbitals, made orthogonal by Löwdin's method, and our own script averages over energy, so counts and shares are approximate.", "A shell's centre is the mean energy of the middle 80% of its filled states, over all its element's atoms, and its marks are the means around their 10% and 90% points. Its count includes its share of the bonds, so a formally empty shell has one too.", "Energies are from the Fermi level, and states are counted down to −17 eV. A shell may have gaps between its marks, so its centre is a mean and needn't be a level. Weight in a distant band can pull a mark far out, and the centre too.", "Densities of states are of both spins, and are converged to about 5%, except beside narrow peaks and in dips. Those at the Fermi level are averaged over about 0.1 eV, so beside a steep edge they take in its tail.", "The rest of the states lies in shells that aren't named, such as most elements' outer s, or in no orbital, as between the atoms. Most metals' empty p shells aren't projected on, so their neighbours' counts and shares take in part of that weight.", "These states are calculated without spin–orbit coupling, which would split Ta 5d and Te 5p."], "values": {"filled_shells": {"Zr 4d": {"electrons_per_atom": 3.0, "centre_eV": -2.88, "lower_mark_eV": null, "upper_mark_eV": -0.7}, "Ta 5d": {"electrons_per_atom": 3.9, "centre_eV": -2.94, "lower_mark_eV": null, "upper_mark_eV": -0.5}, "Te 5s": {"electrons_per_atom": 1.8, "centre_eV": -11.5, "lower_mark_eV": -12.3, "upper_mark_eV": -8.1}, "Te 5p": {"electrons_per_atom": 4.3, "centre_eV": -3.13, "lower_mark_eV": -5.0, "upper_mark_eV": -1.3}}, "states_at_the_fermi_level_per_eV_per_atom": 0.46, "mean_states_per_eV_per_atom_in_ranges_from_the_fermi_level": {"−1.5 to 0 eV": 0.39, "−0.3 to 0 eV": 0.42, "0 to 0.3 eV": 0.57, "0 to 1.5 eV": 0.6}, "shares_at_the_fermi_level_percent": {"Ta 5d": 41, "Te 5p": 29, "Zr 4d": 25, "Te 5s": 1, "the rest": 4}, "states_at_the_fermi_level_per_eV_per_atom_of_its_element": {"Zr 4d": 0.69, "Ta 5d": 1.13, "Te 5s": 0.009, "Te 5p": 0.2}}, "structure": {"cell": {"a": 15.185, "b": 3.835, "c": 6.649, "beta": 116.31}, "sites": [["Zr", "2a", 0, 0, 0], ["Ta", "2d", 0, 0.5, 0.5], ["Te", "4i", 0.1301, 0, 0.4726], ["Te", "4i", 0.3676, 0, 0.0412]], "relaxed_in": "r²SCAN+rVV10", "starting_structure": "a calculated one from the Alexandria database"}, "ground_state": {"method": "r²SCAN+rVV10", "program": "our DFT code", "energy_above_hull_meV_per_atom": 40, "magnetic_order": "none"}, "notes_on_the_results": {"notes": ["Part of Zr 4d lies far down, among the s bands, which pull its lower mark down to −7.8 eV, so that isn't given as a value.", "Part of Ta 5d lies far down, among the s bands, which pull its lower mark down to −7.3 eV, so that isn't given as a value.", "Within 1.5 eV of the Fermi level the density of states, per eV and atom and averaged over about 0.1 eV, is highest (0.87) at the upper end of that range. Within 1.5 eV of the Fermi level it is lowest (0.24) at −0.70 eV."]}, "run_times": {"this_property": ["Our DFT code, r²SCAN+rVV10 single point with density of states (6 atoms, 600 k-points, 3,564-point k-mesh for the density of states): 42 s on 16 vCPUs (AMD EPYC)."]}}